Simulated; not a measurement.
{"material": "amorphous Si₇₀B₂₄Zr₆ oxynitride with 22% N", "family": "silicate glasses and oxynitrides", "design": {"base": "Si", "second": "Zr", "second_percent": 6, "third": "B", "third_percent": 24, "fourth": null, "fourth_percent": 0, "nitrogen": 22}, "nominal_atomic_percent": {"B": 8.91, "N": 13.83, "O": 49.04, "Si": 25.99, "Zr": 2.23}, "method": "One cell of this glass, which learned potentials quenched from the melt and DFT then relaxed. One cell's values scatter about the glass's. Springs kept the hot anions from pairing. So fast a quench leaves more disorder than a real glass has, and the composition may really crystallise or unmix. VASP then calculated the cells in r²SCAN+rVV10 at one k-point, without spin. A cell counts as relaxed if no force is over 0.15 eV/Å. A learned potential proposes how the ions follow a strain or a field, and directions in which it slides are pinned. That can leave one cell's modulus a fifth too high. The moduli are Voigt's averages, an upper bound. Neighbours are counted within 1.32 times the cation's usual distance to its three nearest anions, and their means are over the cations. The mean bond length averages each kind of bond's median. The formation energy is from the elements' crystals and molecules, whose runs had their own cutoff and k-meshes, with no correction. The electrons' responses are plain r²SCAN's. The spectrum is of independent electrons on a finer mesh, with the empty bands raised by HSE06's shift. Tauc's line is fitted where α is 30,000 to 200,000 per cm, and no gap is given where it ends well below the cells' lowest transitions. The index is at 633 nm, from ε∞ in a finite field, with that spectrum's dispersion.", "check_against_measurements": {"summary": "Against measurements on dense films and bulk glasses of oxides and oxynitrides, this method's mean error, and its root-mean-square error in a change, were: density 1% low and 5% (45 cases); Young's modulus 18% low and 21% (29 cases); index 1% high and 3% (34 cases); dielectric constant κ 3% low and 37% (76 cases); Tauc gap 13% low and 23% (31 cases, and 1 with no value). Over amorphous materials of all sorts, they were 1% high and 2% for 50 bond lengths, and 1% high and 13% for 53 coordination numbers. No formation energy or thermal conductivity was compared.", "properties": {"density": {"bar": "met", "least_change_taken_as_resolved": "12%"}, "Young's modulus": {"bar": "missed, with an error in a change of 21% (23% among films), against a bar of 11% and 64% for predicting no change", "least_change_taken_as_resolved": "26%"}, "refractive index": {"bar": "missed, with an error in a change of 4.1% among films, against a bar of 3.5% and 19% for predicting no change", "least_change_taken_as_resolved": "7%"}, "dielectric constant κ": {"bar": "missed, with an error in a change of 37% (45% among films), against a bar of 15% and 90% for predicting no change", "least_change_taken_as_resolved": "57%"}, "Tauc gap": {"bar": "missed, with an error in a change of 23%, against a bar of 9% and 39% for predicting no change", "least_change_taken_as_resolved": "26%"}, "mean bond length": {"bar": "missed, with an error in a change of 2.7% among films, against a bar of 2% and 22% for predicting no change", "least_change_taken_as_resolved": "4%"}, "mean coordination number": {"bar": "missed, with an error in a change of 13% (15% among films), against a bar of 10% and 69% for predicting no change", "least_change_taken_as_resolved": "17%"}}}, "caution": "Some of these results are doubtful; see the notes after them.", "atoms_in_the_cell": {"B": 9, "N": 13, "O": 48, "Si": 25, "Zr": 2}, "density_g_per_cm3": 2.526, "youngs_modulus_gpa": 92.651, "mean_coordination": 3.778, "mean_bond_length_angstrom": 1.629, "formation_energy_ev_per_atom": -2.427, "static_dielectric_constant": 5.238, "refractive_index": 1.628, "tauc_gap_ev": 4.896, "bulk_modulus_gpa": 62.91, "shear_modulus_gpa": 36.926, "electronic_dielectric_constant": 2.606, "hse06_gap_between_levels_at_gamma_ev": 4.971, "failures": [], "structure_from_the_learned_potential": {"cubic_cell_side_angstrom": 10.842, "positions_angstrom": {"B": [[6.809, 6.505, 5.411], [3.567, 3.708, 5.191], [5.806, 9.888, 10.629], [4.326, 7.952, 0.297], [6.816, 8.848, 8.462], [10.815, 0.748, 3.938], [10.385, 1.969, 2.105], [7.768, 2.528, 2.673], [1.74, 5.421, 4.739]], "N": [[0.539, 5.934, 5.428], [7.142, 1.534, 1.839], [5.635, 8.59, 0.483], [5.097, 0.244, 0.351], [9.112, 2.866, 1.875], [5.655, 3.938, 8.114], [0.375, 0.91, 5.218], [2.86, 4.328, 1.226], [10.305, 0.737, 2.739], [9.813, 6.857, 9.336], [2.895, 8.825, 7.51], [5.737, 5.05, 1.847], [6.798, 9.914, 9.508]], "O": [[0.22, 4.987, 2.382], [2.718, 1.772, 0.299], [10.162, 8.001, 6.735], [6.499, 5.77, 4.338], [0.526, 10.315, 7.491], [8.565, 1.618, 5.248], [8.775, 0.993, 10.531], [7.352, 7.744, 5.36], [1.595, 6.059, 9.455], [1.026, 3.565, 10.203], [4.394, 4.597, 5.823], [7.164, 3.341, 3.539], [5.03, 0.506, 3.25], [6.506, 6.025, 6.644], [2.267, 4.13, 4.976], [7.401, 5.514, 9.468], [2.329, 6.215, 3.813], [8.411, 5.363, 2.665], [10.134, 3.531, 5.695], [0.692, 2.517, 1.659], [9.415, 4.913, 0.269], [8.47, 10.442, 6.845], [7.365, 3.071, 10.324], [2.786, 10.558, 9.715], [2.917, 3.977, 8.483], [8.189, 9.56, 0.808], [7.26, 8.136, 2.78], [3.515, 7.311, 1.096], [4.078, 2.474, 4.86], [3.793, 8.178, 9.722], [1.044, 8.608, 9.64], [4.272, 1.746, 9.06], [4.955, 4.026, 10.379], [5.64, 8.619, 7.808], [7.981, 10.046, 4.343], [9.62, 7.855, 4.144], [0.538, 7.07, 0.788], [7.871, 8.046, 8.14], [1.127, 8.628, 4.922], [9.92, 1.556, 7.544], [9.503, 9.999, 9.144], [7.93, 7.045, 0.53], [6.139, 0.686, 5.606], [9.155, 5.727, 6.984], [4.259, 6.339, 7.782], [3.549, 0.017, 5.386], [0.449, 4.409, 7.772], [4.693, 2.526, 1.711]], "Si": [[4.558, 4.084, 1.291], [8.346, 10.301, 10.213], [2.425, 9.143, 9.093], [8.665, 6.1, 10.338], [5.201, 5.209, 7.047], [9.608, 4.646, 1.867], [10.014, 1.944, 5.95], [7.72, 0.267, 5.535], [3.726, 0.853, 10.317], [4.713, 0.951, 4.805], [4.291, 3.334, 8.935], [9.201, 7.194, 7.761], [7.208, 8.289, 1.193], [1.835, 3.069, 0.691], [9.841, 10.759, 7.747], [8.108, 8.457, 4.117], [10.479, 4.9, 6.465], [6.865, 4.926, 3.027], [5.469, 1.136, 1.833], [0.507, 7.144, 10.042], [6.509, 4.207, 9.588], [1.46, 4.521, 8.987], [4.22, 7.925, 8.023], [8.095, 2.122, 0.557], [10.793, 7.577, 5.258]], "Zr": [[1.834, 10.08, 6.014], [1.939, 6.107, 1.88]]}}, "structure_relaxed_by_dft": {"cubic_cell_side_angstrom": 10.83, "positions_angstrom": {"B": [[6.798, 6.484, 5.386], [3.544, 3.693, 5.201], [5.8, 9.901, 10.597], [4.331, 7.959, 0.316], [6.811, 8.857, 8.448], [10.809, 0.736, 3.942], [10.389, 1.935, 2.094], [7.759, 2.516, 2.674], [1.726, 5.403, 4.731]], "N": [[0.531, 5.928, 5.416], [7.134, 1.527, 1.833], [5.629, 8.604, 0.476], [5.084, 0.26, 0.338], [9.118, 2.858, 1.871], [5.647, 3.933, 8.111], [0.379, 0.903, 5.226], [2.864, 4.34, 1.24], [10.254, 0.732, 2.765], [9.79, 6.84, 9.314], [2.875, 8.802, 7.511], [5.783, 5.031, 1.778], [6.794, 9.928, 9.484]], "O": [[0.251, 4.936, 2.352], [2.765, 1.862, 0.203], [10.154, 7.995, 6.721], [6.458, 5.769, 4.303], [0.55, 10.301, 7.518], [8.557, 1.618, 5.249], [8.788, 1.002, 10.514], [7.379, 7.709, 5.345], [1.601, 6.071, 9.442], [0.989, 3.61, 10.218], [4.348, 4.593, 5.848], [7.16, 3.34, 3.535], [5.037, 0.498, 3.261], [6.488, 6.007, 6.618], [2.244, 4.109, 4.971], [7.356, 5.517, 9.476], [2.331, 6.19, 3.803], [8.431, 5.354, 2.687], [10.128, 3.524, 5.682], [0.728, 2.432, 1.64], [9.384, 4.902, 0.268], [8.466, 10.429, 6.849], [7.354, 3.059, 10.309], [2.754, 10.564, 9.703], [2.899, 3.94, 8.492], [8.169, 9.568, 0.802], [7.252, 8.132, 2.776], [3.514, 7.299, 1.102], [4.079, 2.469, 4.867], [3.782, 8.19, 9.723], [1.03, 8.608, 9.659], [4.296, 1.698, 8.964], [4.934, 3.962, 10.37], [5.624, 8.618, 7.808], [7.957, 10.038, 4.349], [9.633, 7.878, 4.119], [0.492, 7.051, 0.796], [7.855, 8.041, 8.116], [1.157, 8.613, 4.919], [9.916, 1.556, 7.544], [9.5, 9.975, 9.141], [7.937, 7.053, 0.54], [6.133, 0.696, 5.627], [9.128, 5.72, 6.962], [4.268, 6.327, 7.819], [3.557, 0.011, 5.399], [0.446, 4.413, 7.76], [4.672, 2.523, 1.758]], "Si": [[4.559, 4.071, 1.294], [8.336, 10.303, 10.194], [2.398, 9.144, 9.085], [8.641, 6.097, 10.326], [5.19, 5.2, 7.05], [9.606, 4.629, 1.86], [10.01, 1.938, 5.946], [7.711, 0.27, 5.542], [3.735, 0.863, 10.262], [4.717, 0.952, 4.81], [4.285, 3.294, 8.906], [9.177, 7.188, 7.739], [7.194, 8.292, 1.19], [1.833, 3.093, 0.691], [9.842, 10.745, 7.75], [8.109, 8.453, 4.106], [10.457, 4.896, 6.454], [6.869, 4.921, 3.009], [5.456, 1.133, 1.835], [0.487, 7.138, 10.034], [6.486, 4.193, 9.59], [1.453, 4.528, 8.98], [4.209, 7.918, 8.036], [8.096, 2.122, 0.559], [10.792, 7.573, 5.244]], "Zr": [[1.838, 10.075, 6.017], [1.94, 6.122, 1.873]]}}, "notes_on_the_results": {"known_limit": "Over the 6 cells of amorphous Si₇₀B₂₄Zr₆ oxynitride with 22% N, 8 of the 53 B atoms have only two neighbours. The learned potential's fast quench often leaves such atoms, so boron's coordination here, and the properties that depend on it, needn't be a real glass's."}, "run_times": ["melt and quench on the learned potential PET-MAD-S 1.6 (with VASP's single points, to correct its pressure), 6 runs (97 to 102 atoms): 2,485 to 4,484 s each on 4 vCPUs (Intel Xeon).", "r²SCAN+rVV10 relaxation in VASP, 6 runs (97 to 102 atoms): 206 to 489 s each on 16 vCPUs (AMD EPYC, Intel Xeon).", "r²SCAN response to a field in VASP, 4 runs (97 to 102 atoms): 696 to 1,296 s each on 16 vCPUs (AMD EPYC, Intel Xeon).", "r²SCAN response to a field in VASP (again, by damped steps, as the Born charges had missed their sum rule), 2 runs (97 atoms): 1,379 to 2,317 s each on 16 vCPUs (AMD EPYC).", "r²SCAN+rVV10 force constants in VASP, 4 runs (97 to 102 atoms): 400 to 451 s each on 16 vCPUs (AMD EPYC, Intel Xeon).", "r²SCAN+rVV10 elastic constants in VASP, 6 runs (97 to 102 atoms): 504 to 1,819 s each on 16 vCPUs (AMD EPYC, Intel Xeon).", "HSE06 levels in VASP, 4 runs (97 to 102 atoms): 101 to 230 s each on 16 vCPUs (AMD EPYC).", "r²SCAN optical spectrum in VASP, 4 runs (97 to 102 atoms): 322 to 782 s each on 16 vCPUs (AMD EPYC, Intel Xeon)."]}